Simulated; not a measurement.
{"formula": "Ba2Sb", "space_group": "Cmcm", "property": "plasma frequency and Fermi velocity", "method": {"name": "r²SCAN+rVV10", "program": "The DFT code and BoltzTraP2 26.3.1", "known_error": "In our tests on 28 metals, its plasma frequencies missed the measured ones by 13% in the median and were mostly too high, most of all in the magnets Fe and FeSn, at 1.7 and 2.6 times the measured."}, "notes": ["BoltzTraP2 interpolated the bands from 380 irreducible k-points. The sums over the Fermi surface are at 300 K, without spin–orbit coupling. The plasma frequency is Drude's, unscreened. All electrons are taken to have one mean free path λ, which isn't calculated. Correlations that make electrons heavier are left out.", "These are the figures of the magnetic order that is given, and can change much with that order."], "caution": "Some of these results are doubtful; see the notes after them.", "values": {"plasma_frequency_eV": 1.26, "rms_fermi_velocity_1e5_m_per_s": 3.15, "resistivity_times_mean_free_path_1e-16_ohm_m2": 102, "lowest_plasma_frequency_eV": 1.16, "highest_plasma_frequency_eV": 1.31, "resistivity_times_mean_free_path_along_best_axis_1e-16_ohm_m2": 89.5, "resistivity_times_mean_free_path_along_worst_axis_1e-16_ohm_m2": 136, "spin_polarisation_of_current_percent": 20}, "structure": {"cell": {"a": 4.979, "b": 14.249, "c": 7.545}, "sites": [["Ba", "4a", 0, 0, 0], ["Ba", "4c", 0, 0.292, 0.25], ["Sb", "4c", 0, 0.6186, 0.25]], "relaxed_in": "r²SCAN+rVV10", "starting_structure": "a calculated one from the Alexandria database"}, "ground_state": {"method": "r²SCAN+rVV10", "program": "dft", "energy_above_hull_meV_per_atom": 65, "magnetic_order": "ferromagnetic", "kind_of_order_is_decided_in_this_method": false}, "notes_on_the_results": {"notes": ["The plasma frequency is 1.31 eV along c, 1.29 along a and 1.16 along b, with a root mean square of 1.26.", "The resistivity times λ is 89.5 × 10⁻¹⁶ Ω m² along c, 92.0 along a and 136 along b, with a harmonic mean of 102.", "The mean plasma frequency is 0.97 eV for the majority spin and 0.79 eV for the minority spin, which add in squares. In these sums the two spins have 0.16 and 0.11 states per eV and atom, with root-mean-square velocities of 3.19 and 3.10 × 10⁵ m/s. With one relaxation time, the current's spin polarisation is 20%, in favour of the majority spin.", "In this method it has few carriers, whose number rests on a slight overlap of the bands, so these figures are only rough.", "The remaining notes are on the crystal's structure and ground state.", "Another structure of this formula, one from the Materials Project in space group I4/mmm, lies 43 meV per atom below the crystal.", "DFT often gives a metal weak moments that the real one lacks, so this one's may not be real."]}, "run_times": {"this_property": ["r²SCAN+rVV10 single point with band energies, 5 runs (6 atoms, 320 k-points, spin-polarised): from 30 s (bands at 380 k-points) to 50 s (bands at 320 k-points) on 16 vCPUs (Intel Xeon), summing to 3.0 min.", "BoltzTraP2, band interpolation and Boltzmann transport, 3 runs (6 atoms, 5 bands): from 2 s (60 irreducible k-points) to 3 s (380 irreducible k-points) on 4 vCPUs (AMD EPYC), summing to 8 s.", "Together these used 48 vCPU-minutes."]}}